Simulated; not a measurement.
{"formula": "GdPt", "space_group": "Pnma", "property": "relaxed structure and ground state", "method": {"name": "BEEF-vdW", "program": "VASP 6.6.1", "in_general": "The crystal is relaxed with density functional theory in VASP, a plane-wave PAW code, using BEEF-vdW, a nonlocal van der Waals functional that was trained on molecules, solids and surfaces, with spin. DFT starts from a learned potential's guess (PET-MAD or PET-OMat) where that lies near the starting structure, and from the starting structure too where the guess goes far. A few collinear magnetic orders are tried wherever a moment survives, and the relaxation keeps the starting symmetry unless such an order lowers it. All this is at 0 K, for perfectly ordered crystals, without zero-point energy, spin–orbit coupling or a Hubbard U. VASP gives the energies, forces and stresses, and our own optimiser moves the atoms and the cell, with the stress corrected for the finite cutoff."}, "caution": "Some of these results are doubtful; see the notes after them.", "structure": {"cell": {"a": 7.216, "b": 4.577, "c": 5.696}, "sites": [["Gd", "4c", 0.1828, 0.25, 0.1435], ["Pt", "4c", 0.0446, 0.25, 0.6582]], "relaxed_in": "BEEF-vdW", "starting_structure": "a measured one from the Crystallography Open Database", "before_relaxation": {"space_group": "Pnma", "cell": {"a": 7.164, "b": 4.458, "c": 5.574}, "sites": [["Gd", "4c", 0.185, 0.25, 0.144], ["Pt", "4c", 0.04, 0.25, 0.653]]}}, "values": {"volume_Å3_per_atom": 23.52, "density_g_per_cm3": 12.44, "formation_energy_eV_per_atom": -1.219, "band_gap_eV": 0.0, "magnetic_order": "ferromagnetic", "net_spin_moment_μB_per_formula_unit": 7.14, "largest_atomic_spin_moment_μB": 6.97}, "measured": ["Measured at an unlisted temperature: a = 7.164 Å, b = 4.458 Å and c = 5.574 Å (Acta Crystallographica 14, 946, 1961; COD 2310168). The relaxed volume is 5.7% larger. In the measured cell, the relaxed fractional coordinates put every atom within 0.05 Å of its measured place."], "notes_on_the_results": {"notes": ["Relaxed GdPt: space group Pnma, 8 atoms in the primitive cell, 23.52 Å³ per atom, 12.44 g/cm³", "Neighbours: Gd has 7 Pt at 2.94 to 3.13 Å and 8 Gd (4 at 3.78, 2 at 3.81 and 2 at 3.86 Å). Pt has 7 Gd at 2.94 to 3.13 Å and 2 Pt at 2.98 Å.", "Formation energy: −1.219 eV per atom, from hcp Gd (space group P6_3/mmc, antiferromagnetic in BEEF-vdW, unlike the real metal) and fcc Pt (space group Fm-3m, ferromagnetic in BEEF-vdW, unlike the real metal).", "Magnetism: undecided, since the lowest states are too close to rank with confidence. One has opposed spins and no net moment, and the results here are for another, which is ferromagnetic, with a net moment of 7.14 μB per formula unit (μ₀M = 1.769 T). The moments within atomic spheres, whose radii are about 0.4 of each atom's shortest bond and so grow with it, are Gd 6.97 μB.", "This is the lowest state found from 13 collinear starts. On the structure relaxed from parallel spins, rougher runs with fewer k-points give the states these energies in meV per Gd, by the share of Gd–Gd pairs that are opposed: 2/3 at 3.79 Å, half at 3.85 Å and none at 5.70 Å, −1.1; 2/3 at 3.79 Å, half at 3.85 Å and all at 5.70 Å, −0.5; parallel, 0; half at 3.79 Å, half at 3.85 Å and none at 5.70 Å, +0.8; all at 3.79 Å, none at 3.85 Å and none at 5.70 Å, +1.1. With the full k-points, and relaxed only where that promised a gain, the best other state lies 1.2 meV per Gd higher. The list leaves out further states, from +1.0 up.", "Band gap (BEEF-vdW): none, so it is a metal. The density of states at the Fermi level, averaged over about 0.1 eV, is 0.72 per eV per atom. Its spin polarisation is 13%, in favour of the minority spin."]}, "run_times": {"this_calculation": ["VASP, BEEF-vdW single point, 12 runs (8 atoms, spin-polarised): from 96 s (120 k-points, light settings) to 7.2 min (240 k-points) on 16 vCPUs, summing to 41 min.", "VASP, BEEF-vdW single point, 9 runs (16 atoms, spin-polarised): from 3.7 min (72 k-points, light settings) to 14 min (120 k-points) on 32 vCPUs, summing to 56 min.", "The learned potential PET-OMat, finite-difference Hessian to precondition DFT's relaxation, 2 runs (8 atoms): 8 to 9 s each on 4 vCPUs.", "VASP, BEEF-vdW relaxation, 2 runs (8 atoms, spin-polarised): 12 min (240 k-points, 3 steps) and 18 min (96 k-points, 5 steps) on 16 vCPUs.", "VASP, BEEF-vdW single point with band energies (8 atoms, 240 k-points, bands at 138 k-points, spin-polarised): 10 min on 16 vCPUs (AMD EPYC).", "Together these used 52 vCPU-hours."]}}